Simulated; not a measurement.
{"formula": "AgInSeS", "space_group": "Cc", "property": "point defect", "of": {"defect": "N on S's site"}, "method": {"name": "HSE06 supercell at one k-point, with the atoms held where r²SCAN+rVV10 left them after a search in PBEsol, and corrected for its size", "program": "VASP 6.6.1, with our DFT code for the band gap and the permittivities, and pydefect 0.10.1 for the correction", "known_error": "Only two deep acceptors' levels were checked, which were 0.06 and 0.13 eV deeper than measured."}, "notes": ["Charges from +1 to −1 were calculated, in a supercell of 48 atoms whose images lie 11.1 Å apart. There, at one mean-value k-point, away from Γ, VASP relaxed seven defect structures with PBEsol, and then, with r²SCAN+rVV10, the best at each charge that the defect held. A relaxation stops, often at its first step in the second functional, once it is predicted to gain under 4 meV more in the first or 8 meV in the second, and that gain is counted. One that runs out of steps may have up to 50 meV left. The size correction (after Kumagai and Oba) uses a static permittivity of 10.2 to 11.0 by axis.", "Only the nearest neighbours are listed, so longer bonds may be left out.", "The remaining notes are on the crystal's structure and ground state.", "r²SCAN+rVV10 puts Cu's and Ag's filled d levels too high, so such a compound's gap is typically 0.6 to 1.1 eV too narrow, and can close."], "values": {"host_band_gap_eV": 1.22, "stable_charges": [0, -1], "transition_levels": [{"charges": "0/-1", "above_valence_band_eV": 0.43, "below_conduction_band_eV": 0.79}]}, "structure": {"cell": {"a": 8.453, "b": 8.481, "c": 7.111, "beta": 126.01}, "sites": [["Ag", "4a", 0, 0.1519, 0], ["In", "4a", 0.0113, 0.3753, 0.504], ["Se", "4a", 0.1328, 0.1187, 0.746], ["S", "4a", 0.1329, 0.3884, 0.2602]], "relaxed_in": "r²SCAN+rVV10", "starting_structure": "a calculated one from the Open Quantum Materials Database"}, "ground_state": {"method": "r²SCAN+rVV10", "program": "our DFT code", "energy_above_hull_meV_per_atom": 5, "magnetic_order": "none"}, "notes_on_the_results": {"notes": ["VASP then ran HSE06 on two of the defect's structures and on the perfect cell, with the atoms held. Those are the states that were stable in r²SCAN or might become so, and the hybrid hasn't tested any other charge. The valence-band top is the perfect cell's highest level, moved by r²SCAN's step from its k-point to the true top, and the gap of 1.2 eV is HSE06's by our DFT code.", "As the Fermi level rises through the gap, the defect's charge goes from 0 to −1. (0/−1) lies 0.43 eV above the valence-band top and 0.79 eV below the conduction-band bottom. No positive state was found to be stable in the gap.", "Counting from the valence-band top, the study from r²SCAN+rVV10's energies, in the same gap, has (0/−1) at 0.54 eV.", "At a charge of −1, it has 2 In at 2.08 Å and 2 Ag at 2.20 Å, where S had 2 In at 2.49 Å and 2 Ag at 2.50 to 2.54 Å. At a charge of 0, with one unpaired electron and 47% of the atoms' spin on one N, it has 2 In at 2.12 Å and 2 Ag at 2.19 Å, where S had 2 In at 2.49 Å and 2 Ag at 2.50 to 2.54 Å."]}, "run_times": {"this_property": ["Our DFT code, r²SCAN single point, 2 runs (8 atoms): 11 s (48 k-points) and 23 s (200 k-points) on 4 vCPUs (AMD EPYC).", "Our DFT code, r²SCAN single point with band energies (8 atoms, 120 k-points, bands at 172 k-points): 20 s on 16 vCPUs (AMD EPYC).", "Our DFT code, r²SCAN single point with band energies, 2 runs (8 atoms): 12 s (100 k-points, bands at 4 k-points) and 19 s (120 k-points, bands at 5 k-points) on 4 vCPUs (AMD EPYC).", "Our DFT code, HSE06 single point with band energies (8 atoms, 75 k-points, bands at 1 k-point): 78 s on 16 vCPUs (AMD EPYC).", "Our DFT code, r²SCAN DFPT Γ-point phonons, permittivity and Born charges with their ground state (8 atoms, 200 k-points, further k-points of its own for the field's response): 2.6 min on 16 vCPUs (AMD EPYC).", "pydefect, finite-size charge corrections, 11 runs: 2 to 3 s each on 4 vCPUs, summing to 26 s.", "Its runs, timed or not, include those on the perfect crystal, and the semilocal search for the defect's structures."]}}